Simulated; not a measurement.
{"formula": "KTlHgS2", "space_group": "P2/c", "property": "refractive index and optical absorption", "method": {"name": "r²SCAN+rVV10 by independent particles, moved to HSE06's gap, without excitons, local fields, phonons or spin–orbit coupling", "program": "dft", "known_error": "In our tests on 54 crystals with direct gaps over 1.2 eV, it missed the refractive index measured below the gap by 3% on average, while Abbe numbers were about a quarter too high, and absorption near the edge was often only half the measured."}, "notes": ["If p, d or f levels of Tl and Hg form a band edge, spin–orbit coupling mixes them, which can brighten a weak or forbidden transition, though not one that parity forbids, and can shrink the spread between polarisations.", "The onsets share the error of HSE06's gap. In our tests on 150 semiconductors to which it gave 1 to 4 eV, HSE06 missed the measured gap by 0.3 eV on average, and was up to about 1 eV too narrow in ionic ones.", "Coordinates of k are in the reciprocal axes of the conventional cell.", "The remaining notes are on the crystal's structure and ground state.", "The gap in r²SCAN+rVV10 is typically 20 to 30% too narrow, by our tests."], "caution": "Some of these results are doubtful; see the notes after them.", "values": {"refractive_index_at_long_wavelengths": 2.39, "electronic_permittivity": 5.7, "refractive_index_at_589_nm": 2.63, "refractive_index_at_589_nm_by_polarisation": {"at 29° from c": 2.52, "at 29° from a": 2.63, "along b": 2.72}, "birefringence_at_long_wavelengths": 0.184, "birefringence_at_589_nm": 0.202, "abbe_number": null, "onset_of_direct_absorption_at_1_per_μm_eV": 2.52, "onset_above_band_gap_eV": 0.44, "onset_of_direct_absorption_at_10_per_μm_eV": 3.02, "direct_absorption_at_589_nm_per_μm": 0.11, "efficiency_of_an_ideal_solar_cell_0.5_μm_thick_by_direct_absorption_percent": 12.2}, "structure": {"cell": {"a": 6.949, "b": 5.655, "c": 7.756, "beta": 90.42}, "sites": [["K", "2e", 0, 0.264, 0.25], ["Tl", "2f", 0.5, 0.0413, 0.25], ["Hg", "2b", 0.5, 0.5, 0], ["S", "4g", 0.2382, 0.2859, 0.6103]], "relaxed_in": "r²SCAN+rVV10", "starting_structure": "a calculated one from the Alexandria database"}, "ground_state": {"method": "r²SCAN+rVV10", "program": "dft", "energy_above_hull_meV_per_atom": 78, "magnetic_order": "none"}, "notes_on_the_results": {"notes": ["Every transition is moved up by 0.41 eV, which makes the least direct gap 2.08 eV, as in HSE06. That is also its band gap.", "The transition across r²SCAN+rVV10's least direct gap, at the zone-boundary point k = (0.5, 0, 0), is weak: its Kane energy 2|p|²/m is 0.26 eV, as a mean over polarisations. The first transition at that point whose mean Kane energy is 1 eV or more lies 0.86 eV higher.", "Direct absorption that is under 1 per μm, but can still matter in a thick piece, begins at the least direct gap of 2.08 eV.", "Some polarisation reaches 1 per μm at 2.30 eV, and at 2.72 eV all of them do, a spread of 0.42 eV. The first polarisation lies at 17° from a and the last along b, 90° apart.", "Up to 9 eV, the mean ε₂, smoothed by 0.1 eV, has peaks of 8.2 at 4.5 eV and 9.0 at 5.7 eV.", "Light of 589 nm lies above the direct gap, so the index there is the real part of a complex one, which we haven't tested and which can change fast with the wavelength. The mean index rises by 0.2312 from 656 to 486 nm, for an Abbe number of 7.0, which doesn't count, since the crystal absorbs at or near those wavelengths.", "Sunlight (AM1.5G) offers 12.9 mA/cm² above the band gap of 2.08 eV, of which a film 500 nm thick on a mirror, with no reflection at its front, absorbs 7.5. With only the radiative loss of a perfect absorber with that gap, a film's efficiency would be 12.2%.", "Spin–orbit coupling, which is left out, narrows the least direct gap by 0.09 eV, and may move the onsets by as much.", "The remaining notes are on the crystal's structure and ground state.", "The crystal's relaxation moved far from the starting structure.", "The crystal's strongest bonds, judged by their lengths, formed layers before its relaxation, and now form a three-dimensional network."]}, "run_times": {"this_property": ["HSE06 single point with band energies (10 atoms, 36 k-points, bands at 4 k-points): 25 s on 16 vCPUs (Intel Xeon).", "r²SCAN+rVV10 single point with independent-particle optics (10 atoms, 60 k-points, 108 bands, k·p interpolation between the k-points): 1.9 min on 4 vCPUs (Intel Xeon).", "r²SCAN+rVV10 single point with independent-particle optics (10 atoms, 60 k-points, 1 k-point for the optics, 20 empty bands): 37 s on 4 vCPUs (Intel Xeon).", "Together these used 17 vCPU-minutes."]}}